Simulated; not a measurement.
{"formula": "FeIr2Al8", "space_group": "Immm", "property": "relaxed structure and formation energy", "method": {"name": "r²SCAN", "program": "dft", "known_error": "On magnetic metals in our tests, it missed measured formation enthalpies by 0.08 eV per atom and volumes by 2% on average. Its competing phases and elements may have used any of our builds. Put on one zero, their energies agreed within 0.13 meV per atom in nine of ten, but about one magnetic run in fifty ended in another state."}, "notes": ["A learned potential took the relaxation's first steps, and DFT finished it. No distortion of lower symmetry was looked for, except any that an order of spins or orbitals brings, so the crystal may be unstable against one.", "The values with spin–orbit coupling rest on a further run, with no atom moved and the spins started along c. All the others leave it out.", "The hull is built from a list of measured and predicted phases of these elements, in the same method. Most of those were relaxed by a learned potential and then loosely by DFT, which in a few left the potential's cell as it was.", "In our tests the cohesive energies of 22 transition metals missed by 0.4 eV per atom on average, and a compound carries its elements' errors in proportion.", "The states at the Fermi level are averaged over about 0.1 eV.", "A label such as Al1 counts that element's sites, in the structure's order.", "The formation energy is relative to ferromagnetic bcc Fe, fcc Ir and fcc Al.", "Our list of phases has no other structure of this formula, so none was compared.", "r²SCAN puts the magnetic metals Cr, Fe and Co too low in energy beside many of their compounds, so one that has been made can seem unstable, most of all where that element is among its competing phases. In our tests, the formation energies of CoSb, Co₂P, Zr₂Co, HfCo₂, FeGe, FeSi and Cr₃Si lay about 0.1 to 0.2 eV per atom above measured ones, but those of Pt's alloys with Cr or Fe (CrPt₃, FePt, FePt₃ and Fe₃Pt) lay about as far below.", "r²SCAN can give a metal moments that are too large, or that the real one lacks, and can choose the wrong order."], "structure": {"cell": {"a": 4.044, "b": 7.409, "c": 10.76}, "sites": [["Fe", "2a", 0, 0, 0], ["Ir", "4i", 0, 0, 0.2976], ["Al", "4h", 0, 0.1813, 0.5], ["Al", "4j", 0.5, 0, 0.1357], ["Al", "8l", 0, 0.2804, 0.1584]], "relaxed_in": "r²SCAN", "before_relaxation": {"source": "a calculated one from the Alexandria database", "space_group": "Immm", "cell": {"a": 4.073, "b": 7.452, "c": 10.778}, "sites": [["Fe", "2a", 0, 0, 0], ["Ir", "4i", 0, 0, 0.2975], ["Al", "4h", 0, 0.1816, 0.5], ["Al", "4j", 0.5, 0, 0.1347], ["Al", "8l", 0, 0.2804, 0.1577]]}}, "values": {"formation_energy_eV_per_atom": -0.566, "energy_above_hull_meV_per_atom": 42, "cohesive_energy_eV_per_atom": 4.9, "band_gap_eV": 0.0, "states_at_fermi_level_per_eV_per_atom": 0.17, "unenhanced_sommerfeld_coefficient_mJ_per_K2_per_mol_of_atoms": 0.41, "density_g_per_cm3": 6.76, "volume_Å3_per_atom": 14.65, "magnetic_order": "antiferromagnetic", "kind_of_order_is_decided_in_this_method": true, "net_moment_μB_per_formula_unit": 0.0, "formation_energy_with_spin_orbit_eV_per_atom": -0.559, "band_gap_with_spin_orbit_eV": 0.0, "states_at_fermi_level_with_spin_orbit_per_eV_per_atom": 0.18, "dimensions_of_bonding": 3, "is_polar": false, "nearest_neighbours_Å": {"Fe–Al": 2.49, "Ir–Al": 2.56}, "neighbours": {"Fe": "8 Al (4 at 2.49 and 4 at 2.69 Å) [cube]", "Ir": "10 Al (4 at 2.56, 4 at 2.64 and 2 at 2.67 Å)", "Al1": "2 Ir at 2.56 Å and 7 Al (4 at 2.66, 1 at 2.69 and 2 at 2.78 Å)", "Al2": "2 Fe at 2.49 Å, 2 Ir at 2.67 Å and 9 Al at 2.75 to 2.92 Å", "Al3": "3 Ir (1 at 2.56 and 2 at 2.64 Å), 8 Al at 2.66 to 3.25 Å and 1 Fe at 2.69 Å"}, "shortest_distances_of_other_pairs_Å": {"Fe–Ir": 3.2}, "lowest_mixture_of_other_formulas": [{"formula": "IrAl3", "space_group": "P6_3/mmc", "share_of_atoms": 0.727, "formation_energy_eV_per_atom": -0.742, "structure_is_from": "the Materials Project"}, {"formula": "FeAl2", "space_group": "I4/mmm", "share_of_atoms": 0.273, "formation_energy_eV_per_atom": -0.251, "structure_is_by_analogy": true}], "energy_above_that_mixture_meV_per_atom": 42}, "run_times": {"relaxation_and_ground_state": ["The learned potential PET-OMat, first guess at the structure, which DFT may not use (11 atoms): 8 s on 4 vCPUs (AMD EPYC).", "r²SCAN single point, 4 runs (11 atoms): from 8 s (72 k-points, spin-polarised) to 14 s (288 k-points, spin-polarised, light settings) on 4 vCPUs, summing to 45 s.", "r²SCAN single point, 13 runs (spin-polarised): from 7 s (11 atoms, 324 k-points, light settings) to 22 s (22 atoms, 300 k-points) on 16 vCPUs, summing to 2.8 min.", "r²SCAN relaxation, 3 runs (spin-polarised): from 15 s (11 atoms, 288 k-points, 5 steps) to 20 s (22 atoms, 144 k-points, 5 steps) on 16 vCPUs (AMD EPYC), summing to 54 s.", "r²SCAN single point with band energies (22 atoms, 300 k-points, bands at 207 k-points, spin-polarised): 55 s on 16 vCPUs (AMD EPYC).", "r²SCAN single point with density of states (22 atoms, 75 k-points, 600-point k-mesh for the density of states, spin-polarised): 21 s on 16 vCPUs (AMD EPYC).", "r²SCAN+SOC single point with density of states (22 atoms, 75 k-points, 600-point k-mesh for the density of states): 1.8 min on 16 vCPUs (AMD EPYC).", "Together these used 1.9 vCPU-hours."]}}